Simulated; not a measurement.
{"formula": "V3C2", "space_group": "R-3c", "property": "surface energy and work function", "of": {"face": "(0 0 0 1)", "termination": "C, with 3 V at 1.01 Å beneath it as cut"}, "method": {"name": "r²SCAN on a slab", "program": "dft", "known_error": "In our r²SCAN tests, work functions were 0.2 eV too low on average and up to 0.7 (37 faces of 16 crystals), and five elements' mean surface energies within 21% of measurement; compounds' are untested."}, "notes": ["The surface stress is rough: in our test on one face of a metal, it went from 0.8 to 1.9 N/m with the mesh and the thickness.", "The cut breaks 40.6 V–V (2.81 to 2.87 Å) and 27.1 V–C (2.07 Å) bonds per nm², for the two new faces together.", "The slab is bare and stoichiometric. A learned potential (PET-OMat) chose its cut and starting positions, from which r²SCAN relaxed it. A reconstruction may have been missed, and no other thickness was tried."], "caution": "The crystal's structure or ground state is in some doubt; see the notes after the results.", "values": {"surface_energy_J_per_m2": 3.54, "work_function_eV": 5.16, "tensile_surface_stress_averaged_over_directions_N_per_m": -0.6, "outer_atoms_move_out_from_slab_middle_A": {"C": -0.16}}, "structure": {"cell": {"a": 5.06, "c": 13.755}, "sites": [["V", "18e", 0.321, 0, 0.25], ["C", "12c", 0, 0, 0.157]], "relaxed_in": "r²SCAN", "starting_structure": "a calculated one from the Alexandria database", "slab": {"atoms": 30, "thickness_A": 13.8, "surface_cell": {"a": 5.06, "b": 5.06, "gamma": 120.0}}}, "ground_state": {"method": "r²SCAN", "program": "dft", "energy_above_hull_meV_per_atom": 53, "magnetic_order": "none"}, "notes_on_the_results": {"notes": ["The remaining notes are on the crystal's structure and ground state.", "Another structure of this formula, one built by analogy with a form of Cr₃C₂, in space group Cmcm, lies 26 meV per atom below the crystal."]}, "run_times": {"this_property": ["The learned potential PET-OMat, first guess at the structure, which DFT may not use (10 atoms): 8 s on 4 vCPUs (Intel Xeon).", "The learned potential PET-OMat, screening and relaxations of candidate slabs, 3 runs (at most 112 atoms): from 56 s (1 face) to 3.3 min (13 faces) on 16 vCPUs (AMD EPYC), summing to 5.5 min.", "r²SCAN relaxation in a fixed cell, 4 runs (cell with vacuum): from 28 s (30 atoms, 64 k-points, 6 steps) to 88 s (80 atoms, 24 k-points, 6 steps) on 16 vCPUs, summing to 4.0 min.", "r²SCAN single point, 7 runs: from 10 s (30 atoms, 121 k-points, cell with vacuum) to 1.8 min (10 atoms, 1,980 k-points) on 16 vCPUs, summing to 5.2 min.", "Together these used 3.9 vCPU-hours.", "These runs were for 4 cuts of its faces together."]}}